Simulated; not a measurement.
{"formula": "ZrSnSe3S", "space_group": "Pmn2_1", "property": "orbital make-up of the electronic states", "method": {"name": "r²SCAN+rVV10, with Löwdin's projections of the states", "program": "our DFT code", "known_error": "In our tests on 61 crystals, our DFT code and VASP agreed within 0.05 eV on a centre and 1 point on a share nine times in ten, but another choice of orbitals often changes a share by 10 to 60% of itself, and typically moves a centre by 0.1 eV, or by 0.3 for an early metal's d and 0.7 for a metal's p."}, "notes": ["Our DFT code projects the states on free atoms' orbitals, made orthogonal by Löwdin's method, and our own script averages over energy, so counts and shares are approximate.", "A shell's centre is the mean energy of the middle 80% of its filled states, over all its element's atoms, and its marks are the means around their 10% and 90% points. Its count includes its share of the bonds, so a formally empty shell has one too.", "Energies are from the valence-band top, and states are counted down to −17 eV. A shell may have gaps between its marks, so its centre is a mean and needn't be a level. Weight in a distant band can pull a mark far out, and the centre too.", "The shares of the highest filled and the lowest empty state are means over any states that are degenerate with them. Those within 0.3 eV can differ, since a flatter band nearby can outweigh that state.", "The rest of the states lies in shells that aren't named, such as most elements' outer s, or in no orbital, as between the atoms. Most metals' empty p shells aren't projected on, so their neighbours' counts and shares take in part of that weight.", "These states are calculated without spin–orbit coupling, which would split Se 4p and Sn 5p, and could mix or swap the make-up of the band edges.", "The remaining notes are on the crystal's structure and ground state.", "With spin–orbit coupling a gap in r²SCAN+rVV10 is usually too narrow, so it needn't be nearer the real one than the gap without."], "caution": "The crystal's structure or ground state is in some doubt; see the notes after the results.", "values": {"filled_shells": {"Zr 4d": {"electrons_per_atom": 2.5, "centre_eV": null, "lower_mark_eV": null, "upper_mark_eV": -1.1}, "Sn 5s": {"electrons_per_atom": 1.2, "centre_eV": -7.72, "lower_mark_eV": -13.4, "upper_mark_eV": -5.4}, "Sn 5p": {"electrons_per_atom": 2.0, "centre_eV": null, "lower_mark_eV": null, "upper_mark_eV": -2.0}, "Se 4p": {"electrons_per_atom": 4.5, "centre_eV": -2.1, "lower_mark_eV": -4.6, "upper_mark_eV": -0.6}, "S 3p": {"electrons_per_atom": 4.6, "centre_eV": -2.36, "lower_mark_eV": -3.9, "upper_mark_eV": -0.8}}, "shares_within_0.3_eV_of_the_valence_band_top_percent": {"Se 4p": 76, "S 3p": 18, "Zr 4d": 3, "Sn 5p": 1, "the rest": 2}, "shares_within_0.3_eV_of_the_conduction_band_bottom_percent": {"Se 4p": 38, "Zr 4d": 27, "Sn 5s": 26, "S 3p": 3, "Sn 5p": 2, "the rest": 4}, "shares_of_the_highest_filled_state_percent": {"Se 4p": 73, "S 3p": 22, "Zr 4d": 2, "Sn 5p": 1, "the rest": 2}, "shares_of_the_lowest_empty_state_percent": {"Se 4p": 39, "Zr 4d": 28, "Sn 5s": 26, "S 3p": 4, "Sn 5p": 1, "the rest": 3}}, "structure": {"cell": {"a": 3.763, "b": 6.657, "c": 12.329}, "sites": [["Zr", "2a", 0, 0.0911, 0], ["Sn", "2a", 0, 0.4014, 0.4752], ["Se", "2a", 0, 0.0628, 0.3603], ["Se", "2a", 0, 0.4161, 0.8579], ["Se", "2a", 0, 0.7376, 0.1124], ["S", "2a", 0, 0.7494, 0.6035]], "relaxed_in": "r²SCAN+rVV10", "starting_structure": "a calculated one from the Open Quantum Materials Database"}, "ground_state": {"method": "r²SCAN+rVV10", "program": "our DFT code", "energy_above_hull_meV_per_atom": 74, "magnetic_order": "none"}, "notes_on_the_results": {"notes": ["Part of Zr 4d lies far down, among the s bands, which pull its lower mark down to −9.6 eV, and can pull its centre too, which comes out at −3.01 eV, so neither is given as a value.", "Part of Sn 5p lies far down, among the s bands, which pull its lower mark down to −12.8 eV, and can pull its centre too, which comes out at −5.51 eV, so neither is given as a value.", "The remaining notes are on the crystal's structure and ground state.", "The crystal's relaxation moved far from the starting structure.", "In r²SCAN+rVV10, a gap as narrow as this crystal's is often half the real one, or less.", "Spin–orbit coupling takes the ground state's density of states at the Fermi level from 0.00 to 0.04 per eV per atom."]}, "run_times": {"this_property": ["Our DFT code, r²SCAN+rVV10 single point with density of states (12 atoms, 120 k-points, 675-point k-mesh for the density of states): 44 s on 16 vCPUs (AMD EPYC)."]}}